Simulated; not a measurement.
{"formula": "Au2GeSb", "space_group": "Pmmn", "property": "plasma frequency and Fermi velocity", "method": {"name": "r²SCAN", "program": "The DFT code and BoltzTraP2 26.3.1", "known_error": "In our tests on 28 metals, its plasma frequencies missed the measured ones by 13% in the median and were mostly too high, most of all in the magnets Fe and FeSn, at 1.7 and 2.6 times the measured."}, "notes": ["BoltzTraP2 interpolated the bands from 3600 irreducible k-points. The sums over the Fermi surface are at 300 K, without spin–orbit coupling. The plasma frequency is Drude's, unscreened. All electrons are taken to have one mean free path λ, which isn't calculated. Correlations that make electrons heavier are left out."], "values": {"plasma_frequency_eV": 6.85, "rms_fermi_velocity_1e5_m_per_s": 10.1, "resistivity_times_mean_free_path_1e-16_ohm_m2": 11.2, "lowest_plasma_frequency_eV": 6.83, "highest_plasma_frequency_eV": 6.87, "resistivity_times_mean_free_path_along_best_axis_1e-16_ohm_m2": 11.0, "resistivity_times_mean_free_path_along_worst_axis_1e-16_ohm_m2": 11.4}, "structure": {"origin_choice": 2, "cell": {"a": 4.202, "b": 5.577, "c": 7.409}, "sites": [["Au", "4e", 0.25, 0.5027, 0.2282], ["Ge", "2a", 0.25, 0.25, 0.9183], ["Sb", "2b", 0.25, 0.75, 0.5863]], "relaxed_in": "r²SCAN", "starting_structure": "a calculated one from the Alexandria database"}, "ground_state": {"method": "r²SCAN", "program": "dft", "energy_above_hull_meV_per_atom": 112, "magnetic_order": "none"}, "notes_on_the_results": {"notes": ["The plasma frequency is 6.87 eV along a, 6.85 along b and 6.83 along c, with a root mean square of 6.85. On their own k-mesh, these sums have 0.38 states per eV and atom at the Fermi level.", "The resistivity times λ is 11.0 × 10⁻¹⁶ Ω m² along a, 11.1 along b and 11.4 along c, with a harmonic mean of 11.2."]}, "run_times": {"this_property": ["r²SCAN single point with band energies (8 atoms, 280 k-points, bands at 90 k-points): 24 s on 4 vCPUs (AMD EPYC).", "r²SCAN single point with band energies, 10 runs (8 atoms, 280 k-points): from 11 s (bands at 210 k-points) to 27 s (bands at 1,350 k-points) on 16 vCPUs (AMD EPYC), summing to 3.0 min.", "BoltzTraP2, band interpolation and Boltzmann transport, 4 runs (8 atoms, 6 bands): from 9 s (90 irreducible k-points) to 15 s (1,350 irreducible k-points) on 4 vCPUs (AMD EPYC), summing to 46 s.", "BoltzTraP2, band interpolation and Boltzmann transport (8 atoms, 6 bands, 3,600 irreducible k-points): 66 s on 32 vCPUs (AMD EPYC).", "Together these used 87 vCPU-minutes."]}}